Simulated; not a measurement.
{"formula": "CaIn2ZrO6", "space_group": "R3", "property": "effective masses", "method": {"name": "r²SCAN without spin–orbit coupling or phonons, as the bare bands' conductivity masses, averaged over each edge's carriers at 300 K", "program": "The DFT code and BoltzTraP2 26.3.1", "known_error": "We have no test on bands as narrow as its holes', whose masses depend strongly on the functional, and whose real carriers often hop as small polarons, while in our tests the electrons' masses of 12 semiconductors were 8% off HSE06's."}, "notes": ["A carrier's mass is the harmonic mean over directions.", "The distance to the next band is the least at one k-point, among the states within 0.1 eV of the edge.", "Coordinates of k are in the reciprocal axes of the conventional cell.", "The remaining notes are on the crystal's structure and ground state.", "The gap in r²SCAN is typically 20 to 30% too narrow, by our tests."], "caution": "Some of these results are doubtful; see the notes after them.", "values": {"electron_mass_mₑ": 0.41, "electron_masses_by_direction_mₑ": {"in the ab plane": 0.43, "along c": 0.39}, "electron_density_of_states_mass_mₑ": 0.41, "effective_density_of_conduction_states_at_300_K_per_cm3": 6.5e+18, "conduction_bottom_at": "Γ", "distance_to_the_next_conduction_band_eV": 1.89, "hole_mass_mₑ": 5.8, "hole_masses_by_direction_mₑ": {"in the ab plane": 5.8, "along c": 5.8}, "hole_density_of_states_mass_mₑ": 19, "effective_density_of_valence_states_at_300_K_per_cm3": 2e+21, "valence_top_at": "near k = (0.66, −0.29, 0.15)", "distance_to_the_next_valence_band_eV": 0.0}, "structure": {"cell": {"a": 5.564, "c": 14.743}, "sites": [["Ca", "3a", 0, 0, 0], ["In", "3a", 0, 0, 0.2178], ["In", "3a", 0, 0, 0.7195], ["Zr", "3a", 0, 0, 0.5087], ["O", "9b", 0.0051, 0.3155, 0.1171], ["O", "9b", 0.0658, 0.6928, 0.2772]], "relaxed_in": "r²SCAN", "starting_structure": "a calculated one from the Alexandria database"}, "ground_state": {"method": "r²SCAN", "program": "dft", "energy_above_hull_meV_per_atom": 62, "magnetic_order": "none"}, "notes_on_the_results": {"notes": ["HSE06 puts the valence top near k = (0.08, −0.04, 0.55), so the holes' masses may differ from these."]}, "run_times": {"this_property": ["r²SCAN single point with band energies, 2 runs (10 atoms, 4×4×4 k-mesh): 7 s (bands at 1 k-point) and 16 s (bands at 74 k-points) on 4 vCPUs (AMD EPYC).", "r²SCAN single point with band energies, 4 runs (10 atoms, 4×4×4 k-mesh): from 11 s (bands at 320 k-points) to 17 s (bands at 274 k-points) on 16 vCPUs (AMD EPYC), summing to 57 s.", "BoltzTraP2, band interpolation and Boltzmann transport (10 atoms, 6 bands, 598 irreducible k-points): 9 s on 4 vCPUs (AMD EPYC).", "Together these used 17 vCPU-minutes."]}}